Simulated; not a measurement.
{"formula": "BaSr2Sb2", "space_group": "P-3m1", "property": "band gap under pressure", "method": {"name": "r²SCAN+rVV10, from cells of slightly less and more volume with the shape and atoms relaxed, at 0 K", "program": "dft", "known_error": "In our tests of r²SCAN on nine mostly stiff crystals without moments, the gap's dE/d ln V was on average 1.0 eV from the measured one and its dE/dP 7 meV per GPa, though a soft crystal's error per GPa can be many times that."}, "notes": ["The slopes leave out spin–orbit coupling, which can change them.", "The remaining notes are on the crystal's structure and ground state.", "The gap in r²SCAN+rVV10 is typically 20 to 30% too narrow, by our tests."], "values": {"gap_slope_with_pressure_meV_per_GPa": -136, "gap_slope_with_log_volume_eV": 3.17, "least_direct_gap_slope_with_log_volume_eV": -1.16, "hydrostatic_bulk_modulus_GPa": 23.3}, "structure": {"cell": {"a": 5.442, "c": 8.193}, "sites": [["Ba", "1a", 0, 0, 0], ["Sr", "2d", "1/3", "2/3", 0.3484], ["Sb", "2d", "1/3", "2/3", 0.765]], "relaxed_in": "r²SCAN+rVV10", "starting_structure": "a calculated one, made by putting other elements into a structure from the Materials Project or the Crystallography Open Database and relaxing it with the learned potential PET-OMat"}, "ground_state": {"method": "r²SCAN+rVV10", "program": "dft", "energy_above_hull_meV_per_atom": 7, "band_gap_eV": 1.4, "band_gap_with_spin_orbit_eV": 1.34, "magnetic_order": "none"}, "notes_on_the_results": {"notes": ["With 2% less and more volume (steps of 0.02 in ln V), and the shape and atoms relaxed, the pressure changes by +0.45 and −0.49 GPa, which is a bulk modulus of 23.3 GPa. Each 1% of volume changes a by 0.01% and c by 0.98%.", "The r²SCAN+rVV10 gap changes by −63 meV when squeezed and by +64 meV when stretched, so dE/d ln V is 3.17 eV and dE/dP is −136.0 meV per GPa.", "The least direct gap changes by +26 meV when squeezed and by −20 meV when stretched, so its dE/d ln V is −1.16 eV and its dE/dP is 49.9 meV per GPa."]}, "run_times": {"this_property": ["r²SCAN+rVV10 relaxation in a fixed cell, 7 runs (5 atoms, 240 k-points): from 6 s (4 steps) to 9 s (1 step) on 16 vCPUs (AMD EPYC), summing to 52 s.", "r²SCAN+rVV10 single point with band energies, 3 runs (5 atoms, 75 k-points, bands at 29 k-points): 8 to 9 s each on 4 vCPUs (AMD EPYC), summing to 25 s.", "Together these used 16 vCPU-minutes."]}}